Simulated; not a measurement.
{"formula": "Zr3Pd4Bi4", "space_group": "I-42m", "property": "infrared spectrum", "method": {"name": "r²SCAN, from the harmonic vibrations at Γ and the Born charges", "program": "dft", "known_error": "In our tests of r²SCAN on 200 measured infrared and Raman lines of 41 crystals, half of the frequencies were within 1.6% and nine in ten within 7%, soft ones worst, but no intensity was compared with a measurement."}, "notes": ["By symmetry, the optical modes are 3A1 + 2B1, seen in Raman spectra alone; 5B2 + 9E, seen in both Raman and infrared spectra; and 2A2, seen in neither.", "Only a few kinds of bond are examined in naming a mode's motion, so it may also stretch others.", "The lines are at their harmonic, transverse frequencies. Stability away from Γ wasn't calculated. Intensities are areas, averaged over directions and for a mole of the formula as it's written. A relative one has the largest as 100, and is null where symmetry forbids the line. Brackets give the direction of the field that is absorbed. Only the main shares of the kinetic energy are given.", "The values leave out spin–orbit coupling.", "The remaining notes are on the crystal's structure and ground state.", "Without spin–orbit coupling, the gap in r²SCAN of a compound of Pb, Bi or Po can be far wider than the real one, as it is in PbTe and Bi₂Te₃."], "caution": "Some of these results are doubtful; see the notes after them.", "values": {"infrared_active_lines": 14, "strongest_line_cm-1": 184, "its_intensity_km_per_mol": 554, "total_intensity_km_per_mol": 1646, "highest_polar_longitudinal_frequency_cm-1": 202, "lines": [{"frequency_cm-1": 69, "symmetry": "E (⊥ c)", "relative_intensity": 0, "raman_active": true, "kinetic_energy": "Bi 83%, Pd 16%"}, {"frequency_cm-1": 72, "symmetry": "A1", "relative_intensity": null, "raman_active": true, "kinetic_energy": "Bi 84%, Pd 16%"}, {"frequency_cm-1": 87, "symmetry": "E (⊥ c)", "relative_intensity": 1, "raman_active": true, "kinetic_energy": "Bi 68%, Pd 31%"}, {"frequency_cm-1": 89, "symmetry": "E (⊥ c)", "relative_intensity": 0, "raman_active": true, "kinetic_energy": "Bi 84%"}, {"frequency_cm-1": 89, "symmetry": "A2", "relative_intensity": null, "raman_active": false, "kinetic_energy": "Bi 71%, Pd 29%"}, {"frequency_cm-1": 92, "symmetry": "B2 (∥ c)", "relative_intensity": 0, "raman_active": true, "kinetic_energy": "Bi 85%"}, {"frequency_cm-1": 126, "symmetry": "E (⊥ c)", "relative_intensity": 6, "raman_active": true, "kinetic_energy": "Zr 50%, Pd 36%"}, {"frequency_cm-1": 128, "symmetry": "B1", "relative_intensity": null, "raman_active": true, "kinetic_energy": "Pd 84%, Zr 16%", "motion": "stretches Pd–Bi"}, {"frequency_cm-1": 129, "symmetry": "E (⊥ c)", "relative_intensity": 0, "raman_active": true, "kinetic_energy": "Pd 47%, Zr 32%, Bi 21%", "motion": "stretches Pd–Bi"}, {"frequency_cm-1": 137, "symmetry": "B2 (∥ c)", "relative_intensity": 3, "raman_active": true, "kinetic_energy": "Pd 47%, Zr 31%, Bi 22%", "motion": "stretches Pd–Bi"}, {"frequency_cm-1": 154, "symmetry": "B2 (∥ c)", "relative_intensity": 0, "raman_active": true, "kinetic_energy": "Pd 64%, Bi 25%", "motion": "stretches Pd–Bi"}, {"frequency_cm-1": 155, "symmetry": "A1", "relative_intensity": null, "raman_active": true, "kinetic_energy": "Pd 100%", "motion": "stretches Pd–Bi"}, {"frequency_cm-1": 157, "symmetry": "E (⊥ c)", "relative_intensity": 7, "raman_active": true, "kinetic_energy": "Pd 44%, Bi 39%, Zr 16%", "motion": "stretches Pd–Bi"}, {"frequency_cm-1": 163, "symmetry": "A2", "relative_intensity": null, "raman_active": false, "kinetic_energy": "Pd 71%, Bi 29%", "motion": "stretches Pd–Bi"}, {"frequency_cm-1": 170, "symmetry": "A1", "relative_intensity": null, "raman_active": true, "kinetic_energy": "Pd 84%, Bi 16%", "motion": "stretches Pd–Bi"}, {"frequency_cm-1": 177, "symmetry": "B1", "relative_intensity": null, "raman_active": true, "kinetic_energy": "Zr 84%, Pd 16%"}, {"frequency_cm-1": 184, "symmetry": "E (⊥ c)", "relative_intensity": 100, "raman_active": true, "kinetic_energy": "Zr 56%, Pd 37%"}, {"frequency_cm-1": 184, "symmetry": "B2 (∥ c)", "relative_intensity": 0, "raman_active": true, "kinetic_energy": "Zr 68%, Pd 21%"}, {"frequency_cm-1": 187, "symmetry": "B2 (∥ c)", "relative_intensity": 95, "raman_active": true, "kinetic_energy": "Zr 58%, Pd 39%"}, {"frequency_cm-1": 190, "symmetry": "E (⊥ c)", "relative_intensity": 9, "raman_active": true, "kinetic_energy": "Zr 57%, Pd 23%, Bi 20%"}, {"frequency_cm-1": 194, "symmetry": "E (⊥ c)", "relative_intensity": 74, "raman_active": true, "kinetic_energy": "Zr 57%, Pd 33%"}]}, "structure": {"cell": {"a": 6.483, "c": 12.716}, "sites": [["Zr", "2a", 0, 0, 0], ["Zr", "4d", 0, 0.5, 0.25], ["Pd", "8i", 0.234, 0.234, 0.1298], ["Bi", "4c", 0, 0.5, 0], ["Bi", "4e", 0, 0, 0.2675]], "relaxed_in": "r²SCAN", "starting_structure": "a calculated one from the Open Quantum Materials Database"}, "ground_state": {"method": "r²SCAN", "program": "dft", "energy_above_hull_meV_per_atom": 0, "magnetic_order": "none"}, "notes_on_the_results": {"notes": ["The second strongest line, at 187 cm⁻¹, is 95% as strong as the strongest, so a small error could make them change places.", "The Born charges, as means over directions and each element's atoms, are 2.75 for Zr, −2.76 for Pd and 0.70 for Bi. A line's dipole needn't follow from the mean Born charges, since their principal values run from 2.02 to 3.34 for Zr and from 0.02 to 1.39 for Bi."]}, "run_times": {"this_property": ["r²SCAN DFPT Γ-point phonons, permittivity and Born charges with their ground state (11 atoms, 5×5×5 k-mesh, further k-points of its own for the field's response): 1.9 min on 16 vCPUs (AMD EPYC)."]}}